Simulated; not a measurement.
{"formula": "Ca2MgPd2", "space_group": "P4/mbm", "property": "optical response and colour of a metal", "method": {"name": "r²SCAN", "program": "dft", "known_error": "In our tests on 21 metals, its reflectance near 633 nm missed the measured one by 4 percentage points in the median, but by 19 to 28 in copper, TiN and AuAl₂, and in an earlier test by 38 in VN."}, "notes": ["The spectrum is that of independent particles, without local fields or spin–orbit coupling. The free electrons' damping isn't calculated, but taken as 0.1 eV. The transitions between bands are smeared by 0.1 eV, and their lifetimes, which would smooth peaks and dips, are left out.", "A reflectance is a flat surface's at normal incidence, and the colour is that of its mirror reflection in daylight. They and ε are means over polarisations. The film is free-standing and has that mean ε, and the sunlight is AM1.5G. The sphere is far smaller than the wavelength, and a value for a range is a mean over photon energy.", "The lowest plasmon is taken as the first energy at which ε₁ rises through zero with an ε₂ under 2, or under 5 if that zero is sharp. The strongest peak of energy loss can lie far higher."], "caution": "The crystal's structure or ground state is in some doubt; see the notes after the results.", "values": {"unscreened_plasma_energy_of_free_electrons_eV": 4.58, "least_unscreened_plasma_energy_over_polarisations_eV": 3.87, "polarisation_of_plasmon_and_onset": "across c", "lowest_plasmon_eV": 7.37, "interband_onset_eV": null, "reflectance_percent": {"450 nm": 48, "550 nm": 63, "633 nm": 67, "650 nm": 68}, "permittivity_at_633_nm": {"ε1": -9.2, "ε2": 9.3}, "interband_ε2": {"0.5 eV": 70, "0.75 eV": 46, "1 eV": 30, "1.25 eV": 20, "1.5 eV": 12, "2 eV": 8.7, "3 eV": 6.3, "5 eV": 3.3}, "plasmonic_quality_−ε1/ε2_at_633_nm": 0.99, "colour_CIELAB": {"L*": 83, "a*": -1, "b*": 13, "C*": 13}, "sunlight_absorbed_by_an_opaque_piece_percent": 33, "daylight_through_a_10_nm_film_percent": 45, "width_of_hyperbolic_range_eV": 0.0, "absorption_of_a_small_sphere_in_water_um2_per_um3": {"400 to 700 nm": 34, "700 to 1350 nm": 5.3}, "mean_interband_ε2_from_800_to_2500_nm": 33}, "structure": {"cell": {"a": 7.449, "c": 4.101}, "sites": [["Ca", "4g", 0.1667, 0.6667, 0], ["Mg", "2b", 0, 0, 0.5], ["Pd", "4h", 0.3662, 0.8662, 0.5]], "relaxed_in": "r²SCAN", "starting_structure": "a calculated one from the Open Quantum Materials Database"}, "ground_state": {"method": "r²SCAN", "program": "dft", "energy_above_hull_meV_per_atom": 65, "magnetic_order": "none"}, "notes_on_the_results": {"notes": ["The free electrons' plasma energy is 4.58 eV (4.9 across c and 3.9 along c). The plasmon is given for light polarised across c, where the crystal conducts best. With the transitions between bands, the lowest plasmon lies at 7.37 eV, where that polarisation's ε₁ rises through zero and ε₂, with the free electrons' part, is 1.5. By axis, the lowest plasmons are: 7.37 eV across c and none under 8 eV (a zero at 1.45 eV is too damped) along c.", "Up to 8 eV, the mean ε₂ of the transitions between bands has a local peak of 7.2 at 3.3 eV. For light polarised across c, the ε₂ of the transitions between bands is already over 1 at 0.3 eV, the lowest energy that is looked at, so no onset is given. A clear window, in which it stays under 1 just above the plasmon, is looked for only where the plasmon lies under 5 eV.", "At 633 nm, by axis, ε is −12 + 8.0i across c and −4.3 + 12i along c. Depending on the polarisation, it reflects 74% across c and 54% along c, a contrast of 20 points.", "The absorption of a small sphere of it in water has no strong, clear peak between 0.5 and 5 eV, but rises to 109 μm² per μm³ by 5 eV. The sphere's plasmon needs ε₁ near −3.5 and a small ε₂.", "From 7.37 eV to 8 eV, the highest that is looked at, ε₁ is negative for one polarisation and positive for another, and that is the widest of several such stretches. But to count as hyperbolic it has to be larger in size than ε₂ in both, and no such range is 0.05 eV wide. Within that stretch it comes nearest at 7.88 eV, where ε is 0.31 + 1.7i across c and −0.56 + 1.5i along c.", "The remaining notes are on the crystal's structure and ground state.", "The crystal lies 65 meV per atom above another structure of this formula, one from the Materials Project in space group Immm."]}, "run_times": {"this_property": ["r²SCAN single point with independent-particle optics (10 atoms, 252 k-points, 63-point k-mesh for the optics, 173 bands, k·p interpolation between the k-points): 2.0 min on 4 vCPUs (Intel Xeon)."]}}